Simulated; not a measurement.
{"formula": "AgCuCdSiTe4", "space_group": "I-4", "property": "point defect", "of": {"defect": "Cu vacancy"}, "method": {"name": "HSE06 supercell at one k-point, with the atoms held where r²SCAN+rVV10 left them after a search in PBEsol, and corrected for its size", "program": "VASP 6.6.1, with our DFT code for the band gap and the permittivities, and pydefect 0.10.1 for the correction", "known_error": "This sort of defect wasn't checked systematically, but donors' levels deeper than 0.1 eV were 0.3 eV from measured ones on average, and anion vacancies' 0.5 eV."}, "notes": ["Charges from +1 to −1 were calculated, in a supercell of 48 atoms whose images lie 11.5 Å apart. There, at one mean-value k-point, away from Γ, VASP relaxed six defect structures with PBEsol, and then, with r²SCAN+rVV10, the best at each charge that the defect held. A relaxation stops, often at its first step in the second functional, once it is predicted to gain under 4 meV more in the first or 8 meV in the second, and that gain is counted. One that runs out of steps may have up to 50 meV left. The size correction (after Kumagai and Oba) uses a static permittivity of 11.9 to 12.7 by axis.", "A shallow level's depth isn't the hybrid's own, since the model takes its mass and permittivity from the study in r²SCAN.", "The remaining notes are on the crystal's structure and ground state.", "r²SCAN+rVV10 puts Cu's and Ag's filled d levels too high, so such a compound's gap is typically 0.6 to 1.1 eV too narrow, and can close.", "With spin–orbit coupling a gap in r²SCAN+rVV10 is usually too narrow, so it needn't be nearer the real one than the gap without."], "caution": "Some of these results are doubtful; see the notes after them.", "values": {"host_band_gap_eV": 1.16, "stable_charges": [0, -1], "transition_levels": [{"charges": "0/-1", "above_valence_band_eV": 0.04, "below_conduction_band_eV": 1.13, "kind": "shallow acceptor"}]}, "structure": {"cell": {"a": 6.231, "c": 12.021}, "sites": [["Ag", "2a", 0, 0, 0], ["Cu", "2b", 0, 0, 0.5], ["Cd", "2c", 0, 0.5, 0.25], ["Si", "2d", 0, 0.5, 0.75], ["Te", "8g", 0.2151, 0.2581, 0.6214]], "relaxed_in": "r²SCAN+rVV10", "starting_structure": "a calculated one from the Open Quantum Materials Database"}, "ground_state": {"method": "r²SCAN+rVV10", "program": "our DFT code", "energy_above_hull_meV_per_atom": 12, "magnetic_order": "none"}, "notes_on_the_results": {"notes": ["VASP then ran HSE06 on two of the defect's structures and on the perfect cell, with the atoms held. Those are the states that were stable in r²SCAN or might become so, and the hybrid hasn't tested any other charge. The valence-band top is the perfect cell's highest level, moved by r²SCAN's step from its k-point to the true top, and the gap of 1.2 eV is HSE06's by our DFT code. These values leave out spin–orbit coupling, which narrows the ground state's gap by 0.18 eV.", "As the Fermi level rises through the gap, the defect's charge goes from 0 to −1. (0/−1) is shallow: no deeper state of its hole was found, and a hydrogen-like model with a calculated band mass of 0.41 free-electron masses binds it by roughly 0.037 eV. No positive state was found to be stable in the gap.", "Counting from the valence-band top, the study from r²SCAN+rVV10's energies, in the same gap, has (0/−1) shallow, about 0.037 eV from the valence-band top by a hydrogen-like model.", "At a charge of −1, its 4 nearest Te (at first 2.55 Å away) move about 0.15 Å inwards.", "In HSE06 some of the charge is in a band at a charge of 0, so that state is left out.", "These further numbers aren't settled. A state at a charge of 0 isn't counted, since some of the charge is in a band. If it is counted, then by HSE06's own states, at 0 and −1, (0/−1) lies 0.06 eV above the valence-band top. The energy of so spread a hole depends on the cell. At its one k-point, the perfect crystal's highest filled level lies 0.12 eV below the valence-band top, and the hole gains up to 0.09 eV by exchange with itself."]}, "run_times": {"this_property": ["Our DFT code, r²SCAN single point, 2 runs (8 atoms): 13 s (36 k-points) and 16 s (200 k-points) on 4 vCPUs.", "Our DFT code, r²SCAN single point with band energies, 3 runs (8 atoms): from 21 s (5×5×5 k-mesh, bands at 3 k-points) to 62 s (5×5×5 k-mesh, bands at 87 k-points) on 4 vCPUs (Intel Xeon), summing to 1.8 min.", "Our DFT code, HSE06 single point with band energies (8 atoms, 75 k-points, bands at 1 k-point): 65 s on 16 vCPUs (AMD EPYC).", "Our DFT code, HSE06 single point (8 atoms, 75 k-points): 52 s on 16 vCPUs (AMD EPYC).", "Our DFT code, r²SCAN DFPT Γ-point phonons, permittivity and Born charges with their ground state (8 atoms, 200 k-points, further k-points of its own for the field's response): 1.9 min on 16 vCPUs (AMD EPYC).", "pydefect, finite-size charge corrections, 6 runs: 2 to 3 s each on 4 vCPUs, summing to 16 s.", "Its runs, timed or not, include those on the perfect crystal, and the semilocal search for the defect's structures."]}}